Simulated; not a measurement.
{"what": "Modifying a surface, as before an etch: added F, on bare VN(100)", "coverage": "6 F atoms in the cell, which is 9.0 per nm², or 3/4 for each (1×1) cell of the unreconstructed face", "series": "The coverage changes, through 1, 2, 4, 6, 8, 12 and 16 in the cell.", "method": "Plane-wave PAW DFT in our DFT code, with a smooth cutoff centred on 570 eV, a shifted 4×4 mesh, a dipole correction, and Gaussian smearing of 0.2 eV, extrapolated to zero. Slabs and gases were relaxed in r²SCAN+rVV10. RPBE and rev-vdW-DF2 are single points on the r²SCAN+rVV10 structures and lattice, and of those only rev-vdW-DF2 has dispersion. The cell keeps the untreated lattice, so a modified layer can be strained. Energies have no zero-point, thermal or spin–orbit terms, and none is a barrier. Each slab's energy had a search for lower electronic states, spin-polarised ones included. Each gas is the lowest of a few shapes, in each functional's own lowest spin, which needn't be the measured ground state.", "starting_surface": "V₃₂N₃₂, over 67.0 Å². The slab was cut from the bulk crystal, with 4 atomic layers. The lowest 2 are held at the bulk's places.", "search": "Basin hopping with short anneals, on the learned potentials PET-MAD-XS and PET-MAD-S (1.6), which have no spin, tried 4,947 structures, with the added atoms on the surface, in its bonds and beneath it. From the lowest, 400 more were tried on another learned potential. The lowest structures on like materials, at a neighbouring coverage (after a further search) and with other added elements were also tried here, first on a learned potential. The surface's own atoms could move, but none was added or lost. A structure didn't count if a molecule had come off, if two like added atoms had bonded, if one lay among the held atoms, or if it stood over 6 Å above the starting top. DFT calculated 20 of them and relaxed 7, with PET-MAD-S choosing the optimiser's steps. The lowest in this cell needn't be the real surface's form, nor one that it can reach.", "known_errors": "This surface's values haven't been checked against measurements. On elemental metals, r²SCAN+rVV10 overbound 14 measured adatoms by a mean 12% of their bonds (0.41 eV), and RPBE erred by 5%. Against nine measured enthalpies of reactions among main-group gases, the bare electronic energies were off by a mean 2% (0.16 eV) in r²SCAN+rVV10, 8% in RPBE, 5% in rev-vdW-DF2 and 2% in HSE06. Against four of tungsten's fluorides, which also lack spin–orbit coupling, r²SCAN+rVV10 overbound by a mean 7% (0.9 eV). Removal energies haven't been checked against measurements, and aren't etch rates. They can jump by several eV between coverages, with how well the hole heals. Of about 1,600 whose remaining atoms another calculation also reached, a fifth were over 10% lower with the rest in its lowest known form. RPBE's removal energies can be far below the others'. In one test each on Si, TiN and HfO₂, relaxing the slabs in RPBE at its own volume raised them by 1, 5 and 19% (up to 0.65 eV), which closed under a fifth of that difference. A second search, twice as hard and from another seed, ended over 0.05 eV a cell above or below the first in 3 of 78 plain overlayers, and in 33 of 76 rebuilt layers. Those 33 differed by a median 3% of the mean reaction energy (0.04 eV), and four by over 10%. On the same structures and one k-point, VASP differed from our DFT code by a mean 0.7% in both 173 reaction energies (0.01 eV) and 100 removal energies (0.03 eV). Lower structures can still have been missed. A rebuilt layer's shift of levels depends on the structure that its search ended in, which all the methods share. In 76 such layers a second search moved it by a mean 22% (0.24 eV) in r²SCAN+rVV10, and by up to 2 eV, with a change of sign. It moved 78 plain overlayers' shifts by a mean 4%, and seven of those by 0.05 to 0.5 eV. ", "doubts": ["Some of these results are doubtful; see the notes after them."], "lowest_structure_in_r²SCAN+rVV10": "Back bonds broken in the cell: 5. Added atoms that lie beneath a neighbour: 0. Atoms other than H, N, O, S and halogens that lie over 1.2 Å from the starting places that they best match: 1 V (up to 5.1 Å; 1 lifted by over 1.5 Å, and at most 2.2). New bonds among the surface's own atoms: 1 V–N.", "reaction_energies_eV (negative is downhill)": [{"reaction": "1/2 F₂(g) → F(surface)", "mean_from_the_starting_surface": {"r²SCAN+rVV10": -3.9, "RPBE": -3.29, "rev-vdW-DF2": -3.5}, "methods_on_its_sign": "they agree", "mean_from_4_to_6_in_the_cell": {"r²SCAN+rVV10": -4.05, "RPBE": -3.28, "rev-vdW-DF2": -3.57}}, {"reaction": "F(g) → F(surface)", "mean_from_the_starting_surface": {"r²SCAN+rVV10": -4.77, "RPBE": -4.26, "rev-vdW-DF2": -4.68}, "methods_on_its_sign": "they agree"}, {"reaction": "HF(g) → F(surface) + 1/2 H₂(g)", "mean_from_the_starting_surface": {"r²SCAN+rVV10": -1.09, "RPBE": -0.59, "rev-vdW-DF2": -0.79}, "methods_on_its_sign": "they agree"}], "taking_off_an_atom": {"about": "The energy to take one atom of the surface into the gas, alone or with ligands from within 5 Å. PET-MAD-S ranked up to 12 unlike atoms that have enough within that reach, mostly with only their own and the nearest others, and DFT relaxed what the easiest of those left behind. That had no further search, so each value is an upper bound on its reaction's energy in this cell. A lone atom was taken from a modified site. Bonds and moves are net changes, since a like atom can drop into the hole. Only these products were tried.", "from_this_surface": [{"leaves_as": "VF(g)", "its_unpaired_electrons_in_r²SCAN+rVV10": 4, "energy_eV": {"r²SCAN+rVV10": 6.69, "RPBE": 5.5, "rev-vdW-DF2": 6.77}, "methods_on_the_sign": "they agree", "bonds_cut": {"V–N": 5}, "its_ligands": "It had 1 of its 1 ligand already.", "atoms_tried": 8, "largest_move_of_the_rest_Å": 0.23, "doubts": ["Some of these results are doubtful; see the notes after them."], "notes_on_the_results": {"doubts": ["It's magnetic in r²SCAN+rVV10 (33.7 μB over all atoms) but hardly or not at all in rev-vdW-DF2, so that may be r²SCAN's known excess of magnetism.", "In r²SCAN+rVV10 the program warned of: unconfirmed state.", "In RPBE the program warned of: unconfirmed state.", "In rev-vdW-DF2 the program warned of: unconfirmed state."]}}, {"leaves_as": "VF₅(g)", "its_unpaired_electrons_in_r²SCAN+rVV10": 0, "energy_eV": {"r²SCAN+rVV10": 4.99, "RPBE": 2.28, "rev-vdW-DF2": 3.62}, "methods_on_the_sign": "they agree", "bonds_cut": {"V–F": 5, "V–N": 1}, "its_ligands": "It had 5 of its 5 ligands, but by the net change it left 1 of those behind, and took 1 from other atoms.", "atoms_tried": 5, "largest_move_of_the_rest_Å": 0.3, "doubts": ["Some of these results are doubtful; see the notes after them."], "notes_on_the_results": {"doubts": ["It's magnetic in r²SCAN+rVV10 (34.5 μB over all atoms) but hardly or not at all in rev-vdW-DF2, so that may be r²SCAN's known excess of magnetism.", "In r²SCAN+rVV10 the program warned of: unconfirmed state.", "In RPBE the program warned of: unconfirmed state.", "In rev-vdW-DF2 the program warned of: unconfirmed state."]}}, {"leaves_as": "NF₃(g)", "its_unpaired_electrons_in_r²SCAN+rVV10": 0, "energy_eV": {"r²SCAN+rVV10": 12.75, "RPBE": 10.15, "rev-vdW-DF2": 11.54}, "methods_on_the_sign": "they agree", "bonds_cut": {"V–N": 4, "V–F": 5}, "its_ligands": "It had none of its 3 ligands, and took 3 from other atoms.", "atoms_tried": 8, "largest_move_of_the_rest_Å": 1.44, "doubts": ["Some of these results are doubtful; see the notes after them."], "with_the_rest_in_its_lowest_known_form": {"about": "Another calculation reached a lower structure of the remaining atoms, as the surface with N replaced by 3 F (1 in the cell). Getting there from this one may take several hops, which weren't calculated, or only another order of the spins.", "energy_eV": {"r²SCAN+rVV10": 11.1, "RPBE": 9.06, "rev-vdW-DF2": 9.63}, "doubts": ["Some of these results are doubtful; see the notes after them."], "notes_on_the_results": {"doubts": ["It's magnetic in r²SCAN+rVV10 (35.4 μB over all atoms) but hardly or not at all in rev-vdW-DF2, so that may be r²SCAN's known excess of magnetism.", "In r²SCAN+rVV10 the program warned of: unconfirmed state.", "In RPBE the program warned of: unconfirmed state.", "In rev-vdW-DF2 the program warned of: unconfirmed state."]}}, "notes_on_the_results": {"doubts": ["It's magnetic in r²SCAN+rVV10 (36.3 μB over all atoms) but hardly or not at all in rev-vdW-DF2, so that may be r²SCAN's known excess of magnetism.", "In r²SCAN+rVV10 the program warned of: unconfirmed state.", "In RPBE the program warned of: unconfirmed state.", "In rev-vdW-DF2 the program warned of: unconfirmed state."]}}], "from_the_starting_surface": [{"leaves_as": "V(g)", "its_unpaired_electrons_in_r²SCAN+rVV10": 5, "energy_eV": {"r²SCAN+rVV10": 7.63, "RPBE": 6.79, "rev-vdW-DF2": 8.02}, "methods_on_the_sign": "they agree", "bonds_cut": {"V–N": 5}, "atoms_tried": 1, "largest_move_of_the_rest_Å": 0.19, "doubts": ["Some of these results are doubtful; see the notes after them."], "with_the_rest_in_its_lowest_known_form": {"about": "Another calculation reached a lower structure of the remaining atoms, by taking VBr₄ off the surface with added Br (4 in the cell). Getting there from this one may take several hops, which weren't calculated, or only another order of the spins.", "energy_eV": {"r²SCAN+rVV10": 7.47, "RPBE": 6.84, "rev-vdW-DF2": 8.05}, "doubts": ["Some of these results are doubtful; see the notes after them."], "notes_on_the_results": {"doubts": ["It's magnetic in r²SCAN+rVV10 (34.9 μB over all atoms) but hardly or not at all in rev-vdW-DF2, so that may be r²SCAN's known excess of magnetism.", "In r²SCAN+rVV10 the program warned of: unconfirmed state.", "In RPBE the program warned of: unconfirmed state.", "In rev-vdW-DF2 the program warned of: unconfirmed state."]}}, "notes_on_the_results": {"doubts": ["It's magnetic in r²SCAN+rVV10 (34.2 μB over all atoms) but hardly or not at all in rev-vdW-DF2, so that may be r²SCAN's known excess of magnetism.", "In r²SCAN+rVV10 the program warned of: unconfirmed state.", "In RPBE the program warned of: unconfirmed state.", "In rev-vdW-DF2 the program warned of: unconfirmed state."]}}]}, "the_modified_layer": {"about": "All in r²SCAN+rVV10, as means over each group. For the surface's own atoms, two numbers are the values before and after the modification. Bonds are judged by distance. A back bond joins two of the starting surface's atoms, other than H and terminal groups, and counts as broken once it's 25% longer or another atom has gone into it. ICOHP (more negative for a stronger covalent bond, and not a bond energy) and the bond order ICOBI come from our DFT code's own, still provisional projection, and compare only between bonds of the same elements. Bader's charges are left out where their basins are in doubt. Löwdin's depend on the projection, and show only trends.", "added_atoms": [{"atoms": "4 F, bonded to 2 V", "height_over_those_Å": 0.88, "Bader_charge_e": -0.7, "Löwdin_charge_e": -0.48, "F–V": {"length_Å": 1.951, "ICOHP_eV": -3.14, "ICOBI": 0.38}}, {"atoms": "2 F, bonded to 1 V", "height_over_those_Å": 1.72, "Bader_charge_e": -0.56, "Löwdin_charge_e": -0.37, "F–V": {"length_Å": 1.735, "ICOHP_eV": -6.0, "ICOBI": 0.88}}], "lowest_and_highest_added_atom_over_the_starting_top_Å": [1.79, 3.74], "mean_distance_to_the_nearest_like_added_atom_Å": {"F": 2.75}, "the_surface's_atoms": [{"atoms": "5 V, bonded to 1 F of the added atoms", "rise_Å": 0.14, "Bader_charge_e": [1.7, 1.87], "change_of_Löwdin_charge_e": 0.12, "size_of_the_Hirshfeld_moment_μB": [1.01, 0.86], "back_bonds_an_atom": {"before": 5.0, "kept": 5.0}, "kept_back_bonds": {"to": "N", "length_Å": [2.036, 2.069], "ICOHP_eV": [-3.49, -3.44], "ICOBI": [0.56, 0.544]}}, {"atoms": "1 lifted V, bonded to 5 F of the added atoms", "rise_Å": 2.22, "Bader_charge_e": [1.71, 2.2], "change_of_Löwdin_charge_e": 0.57, "size_of_the_Hirshfeld_moment_μB": [0.84, 1.36], "back_bonds_an_atom": {"before": 5.0, "kept": 0.0, "broken": 5.0, "new": {"N": 1.0}}}], "broken_back_bonds_in_the_cell": 5, "the_cell's_net_and_summed_absolute_moments_μB": {"before": [5.45, 36.8], "after": [-0.79, 35.9], "note": "19.1 of that last sum lies on the held atoms at the slab's back, and not in the modified layer."}}, "levels_eV": {"work_function_before_and_after": {"r²SCAN+rVV10": [3.64, 6.59], "RPBE": [3.5, 6.1], "rev-vdW-DF2": [4.04, 6.45]}, "its_change": {"r²SCAN+rVV10": 2.95, "RPBE": 2.6, "rev-vdW-DF2": 2.41}}, "other_structures": {"others_that_r²SCAN+rVV10_relaxed_to_within_0.01_to_0.2_eV_a_cell": 1, "some_with_other_sites_or_bonds (which needn't be the next lowest)": [{"r²SCAN+rVV10_energy_above_this_one_eV_a_cell": 0.63, "added_atoms": "3 F bonded to 1 V; 3 F bonded to 2 V. Broken bonds of the surface's own: 4."}, {"r²SCAN+rVV10_energy_above_this_one_eV_a_cell": 1.8, "added_atoms": "6 F bonded to 1 V. Broken bonds of the surface's own: 0."}]}, "structure": {"about": "Relaxed in r²SCAN+rVV10, in Cartesian Å, and without its 32 deepest atoms.", "cell": [[8.183, 0.0, 0.0], [0.0, 8.183, 0.0], [0.0, 0.0, 26.0]], "added": ["F 4.11 6.16 12.08", "F 4.15 4.20 10.21", "F 2.17 6.11 10.18", "F 6.03 6.18 10.18", "F 4.06 8.10 10.18", "F 1.95 1.98 10.13"], "others": ["V 4.09 6.15 10.36", "V 1.76 2.16 8.41", "N 4.13 2.06 8.31", "N 0.01 6.11 8.30", "N 4.09 6.13 8.30", "N 8.14 2.08 8.28", "V 4.22 3.93 8.27", "N 1.98 4.04 8.27", "V 4.15 0.23 8.26", "V 6.37 6.27 8.25", "N 6.06 0.03 8.24", "V 1.86 6.03 8.24", "N 6.17 4.09 8.24", "N 2.09 0.01 8.17", "V 6.26 1.98 8.11", "V 8.12 4.08 8.03", "V 1.99 0.02 6.45", "V 4.10 6.13 6.41", "N 2.03 2.03 6.25", "V 0.02 6.25 6.22", "V 6.16 8.15 6.21", "V 0.03 1.93 6.21", "N 4.06 8.18 6.20", "V 2.09 4.08 6.19", "V 6.07 4.13 6.19", "N 2.06 6.17 6.19", "N 8.17 4.09 6.18", "N 6.15 6.15 6.18", "V 4.07 2.05 6.18", "N 6.15 2.04 6.17", "N 4.08 4.10 6.17", "N 0.00 0.00 6.11"]}, "notes_on_the_results": {"doubts": ["It's magnetic in r²SCAN+rVV10 (35.9 μB over all atoms) but hardly or not at all in rev-vdW-DF2, so that may be r²SCAN's known excess of magnetism.", "In r²SCAN+rVV10 the program warned of: unconfirmed state.", "In RPBE the program warned of: unconfirmed state.", "In rev-vdW-DF2 the program warned of: unconfirmed state.", "Of the starting surface: It's magnetic in r²SCAN+rVV10 (36.8 μB over all atoms) but hardly or not at all in rev-vdW-DF2, so that may be r²SCAN's known excess of magnetism.", "Of the starting surface: In r²SCAN+rVV10 the program warned of: unconfirmed state.", "Of the starting surface: In RPBE the program warned of: unconfirmed state.", "Of the starting surface: In rev-vdW-DF2 the program warned of: unconfirmed state."]}, "run_times": ["r²SCAN+rVV10 relaxation of the starting surface in our DFT code, with other functionals' single points (64 atoms): 5,488 s on 16 vCPUs (AMD EPYC).", "r²SCAN+rVV10 relaxations of a gas in our DFT code, with other functionals' single points, 8 runs (1 to 6 atoms): 29 to 2,830 s each on 8 vCPUs (AMD EPYC, AMD EPYC 9755).", "relaxations with the treatment undone, on the learned potential PET-MAD-S (1.6): 33 s on 32 vCPUs (Intel Xeon 6975P-C).", "r²SCAN+rVV10 relaxations of the surfaces that products leave behind, in our DFT code, with other functionals' single points, 3 runs (63 to 68 atoms): 2,286 to 8,956 s each on 32 vCPUs (AMD EPYC, AMD EPYC 9755, Intel Xeon 6975P-C).", "basin hopping on the learned potentials PET-MAD-XS and PET-MAD-S (1.6), 3 runs (70 atoms): 855 to 1,072 s each on 16 vCPUs (AMD EPYC).", "random changes to structures, with no calculation, 2 runs: 8 to 9 s each on 4 vCPUs (AMD EPYC).", "relaxations with a learned potential, and not DFT, 4 runs (70 atoms): 1 to 31 s each on one shared H100.", "r²SCAN+rVV10 relaxations of a coverage's candidates in our DFT code, with other functionals' single points (70 atoms): 12,375 s on 32 vCPUs (Intel Xeon)."]}